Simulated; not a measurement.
{"material": "amorphous Zr₆₂Cu₃₈", "family": "amorphous metals", "design": {"base": "Cu", "second": "Zr", "second_percent": 62, "third": null, "third_percent": 0, "fourth": null, "fourth_percent": 0}, "nominal_atomic_percent": {"Cu": 38.0, "Zr": 62.0}, "method": "The learned potential PET-MAD-S 1.6 cooled 6 melts of about 100 atoms (starting temperature 1700 to 1900 K) at 13 to 15 K/ps, with its pressure corrected to DFT's, to 45% of their starting temperature, and then to 300 K in a few ps. r²SCAN then relaxed each glass's atoms and volume at 0 K. So fast a quench leaves more disorder than a real glass has, and the composition may really crystallise or unmix. VASP then calculated the cells in r²SCAN at one k-point, without spin. A cell counts as relaxed if no force is over 0.15 eV/Å. For the moduli, our DFT code relaxed the atoms of each cell further, to a tolerance of 0.01 eV/Å, in r²SCAN at one k-point, at VASP's volume and with spin treated as in VASP. In the cells that gave moduli, atoms moved by up to 0.72 Å, so some of the moduli are of a slightly different structure from the other values'. Our DFT code then relaxed the atoms again under each of six strains, at ±1%. A cell gives no moduli if an atom then moves by over 0.15 Å. The cells that stay elastic may be stiffer than the others. A standard error from two or three cells can be far too small. One k-point is coarse for a metal, so a finer mesh could move the moduli either way. The moduli are Voigt's averages, an upper bound. Neighbours are counted within the mean of their solid-angle shells, and their means are over the atoms. The mean bond length is over all those pairs. The check against measurements used each kind of bond's median instead, and not this mean. In the list of neighbours alone, the pairs of Zr with any metal are instead counted up to the first minimum in each pair's radial distribution function, pooled over our metallic glasses: 3.82 Å for Cu–Zr and 4.18 Å for Zr–Zr. Those minima are broad, and cutoffs that were 0.1 Å shorter would lower the count around Zr by 2%. The longest of those pairs needn't touch. The solid-angle shells leave out a large atom's furthest neighbours, so the mean coordination number is under this list's average of 13.2, and the mean bond length is shorter than it would be over this list's pairs. Counts up to those minima weren't in the check against measurements. The formation energy is from the elements' crystals and molecules, whose runs had their own cutoff and k-meshes, with no correction.", "check_against_measurements": {"summary": "Against measurements on amorphous metals, this method's mean error, and its root-mean-square error in a change, were: density 3% high and 9% (31 cases); Young's modulus 9% low and 17% (58 cases, and 2 with no value). Over amorphous materials of all sorts, they were 1% high and 2% for 50 bond lengths, and 1% high and 13% for 53 coordination numbers. No formation energy or thermal conductivity was compared. Magnetisations were compared almost only for alloys rich in Fe, Co and Ni. The spins start parallel, so a dilute alloy can keep a moment here and really be no ferromagnet, as Co₄₅Y₅₅ did, with 0.12 T. Moduli for which DFT relaxed the atoms under strain, as here, weren't compared with measurements. In those that were, a learned potential proposed how the atoms shift, which relaxes them less fully, and so gives stiffer values. So this record's method is probably further below measured moduli, on average, than that comparison shows.", "properties": {"density": {"bar": "missed, with an error in a change of 9%, against a bar of 5.5% and 80% for predicting no change", "least_change_taken_as_resolved": "10%"}, "Young's modulus": {"bar": "unchecked", "least_change_taken_as_resolved": "22%"}}}, "density_g_per_cm3": {"mean": 7.131, "standard_error": 0.006, "cells": 6}, "youngs_modulus_gpa": {"mean": 57.256, "standard_error": 5.634, "cells": 3}, "mean_coordination": {"mean": 12.14, "standard_error": 0.043, "cells": 6}, "mean_bond_length_angstrom": {"mean": 3.023, "standard_error": 0.002, "cells": 6}, "formation_energy_ev_per_atom": {"mean": -0.018, "standard_error": 0.003, "cells": 6}, "reuss_lower_bound_on_youngs_modulus_gpa": 48.779, "neighbours": {"Cu": {"Cu": {"number": 3.0, "median_distance_angstrom": 2.594}, "Zr": {"number": 7.947, "median_distance_angstrom": 2.848}}, "Zr": {"Cu": {"number": 4.871, "median_distance_angstrom": 2.848}, "Zr": {"number": 9.742, "median_distance_angstrom": 3.264}}}, "notes_on_the_results": {"remarks": ["Cell 1 gave no elastic constants. An atom moved by over 0.15 Å under a strain of 1%, which doesn't count as elastic.", "Cell 2 gave no elastic constants. An atom moved by over 0.15 Å under a strain of 1%, which doesn't count as elastic.", "Cell 4 gave no elastic constants. An atom moved by over 0.15 Å under a strain of 1%, which doesn't count as elastic."]}, "run_times": ["melt and quench on the learned potential PET-MAD-S 1.6, 6 runs (100 atoms): 7,660 to 9,218 s each on 4 vCPUs (AMD EPYC).", "tight r²SCAN relaxation in our DFT code, 6 runs (100 atoms): 47 to 159 s each on 16 vCPUs (AMD EPYC).", "r²SCAN relaxations in our DFT code at a strain of each sign, 28 runs (100 atoms): 79 to 239 s each on 16 vCPUs (AMD EPYC, Intel Xeon)."]}